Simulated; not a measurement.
{"formula": "MnGaAlSe4", "space_group": "I-4", "property": "electronic permittivity and Born charges", "method": {"name": "HSE06 perturbation theory, with the ions held, on the structure from r²SCAN+rVV10, in its magnetic order and averaged over that order's domains", "program": "dft", "known_error": "In our tests of HSE06 on 15 magnetic insulators, beside four in which it gave no value or didn't finish, the electronic permittivity was typically 6% from the measured one, and no crystal's mean error was much over 10%, except in two compounds of Eu, whose values were 20 and 51% too high."}, "notes": ["The indices and the reflectance, at normal incidence, hold well below the gap and above the vibrations, and the polarisability is by Clausius and Mossotti's relation. A single permittivity is a mean over directions, and the single index and the reflectance follow from the mean electronic permittivity. The principal indices are listed lowest first, and the birefringence is their spread.", "Tensors have x along a and y in the plane of a and b, and a Born tensor is that of the atom at its site's listed position, with a row for each direction of the field.", "The structure's stability wasn't tested in HSE06.", "The remaining notes are on the crystal's structure and ground state.", "Without a U, the gap in r²SCAN+rVV10 of a compound with moments on an open d shell can be several times too narrow.", "r²SCAN+rVV10 can choose the wrong magnetic order, or give one to a crystal that really has none."], "structure": {"cell": {"a": 5.668, "c": 10.735}, "sites": [["Mn", "2a", 0, 0, 0], ["Ga", "2b", 0, 0, 0.5], ["Al", "2c", 0, 0.5, 0.25], ["Se", "8g", 0.2343, 0.2471, 0.6352]], "relaxed_in": "r²SCAN+rVV10", "starting_structure": "a calculated one from the Open Quantum Materials Database"}, "values": {"electronic_permittivity": 5.81, "refractive_index": 2.41, "principal_refractive_indices": [2.408, 2.408, 2.416], "birefringence": 0.009, "reflectance_below_the_gap": 0.171, "electronic_polarisability_Å3_per_formula_unit": 25.4, "electronic_permittivity_tensor": [[5.8, 0, 0], [0, 5.8, 0], [0, 0, 5.84]], "born_charges_e": [{"site": "Mn", "mean": 1.94, "tensor": [[2.1, -0.25, 0], [0.25, 2.1, 0], [0, 0, 1.62]]}, {"site": "Ga", "mean": 2.64, "tensor": [[2.66, 0.41, 0], [-0.41, 2.66, 0], [0, 0, 2.6]]}, {"site": "Al", "mean": 2.5, "tensor": [[2.31, -0.36, 0], [0.36, 2.31, 0], [0, 0, 2.86]]}, {"site": "Se", "mean": -1.77, "tensor": [[-1.91, -0.34, -0.43], [-0.44, -1.63, 0.37], [-0.49, 0.37, -1.77]]}]}, "ground_state": {"method": "r²SCAN+rVV10", "program": "dft", "energy_above_hull_meV_per_atom": 0, "magnetic_order": "antiferromagnetic"}, "run_times": {"this_property": ["HSE06 single point (14 atoms, 18 k-points, spin-polarised): 42 s on 16 vCPUs (AMD EPYC).", "HSE06 DFPT permittivity and Born charges with their ground state (14 atoms, 18 k-points, further k-points of its own for the field's response, spin-polarised): 17 min on 32 vCPUs (AMD EPYC).", "Together these used 9.5 vCPU-hours."]}}